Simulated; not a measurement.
{"formula": "La2WN4", "space_group": "Fddd", "property": "dielectric response", "method": {"name": "r²SCAN perturbation theory, at 0 K", "program": "dft"}, "notes": ["The indices and the reflectance, at normal incidence, hold well below the gap and above the vibrations, and the polarisability is by Clausius and Mossotti's relation. A single permittivity is a mean over directions, and the single index and the reflectance follow from the mean electronic permittivity. The principal indices are listed lowest first, and the birefringence is their spread.", "Tensors have x along a and y in the plane of a and b, and a Born tensor is that of the atom at its site's listed position, with a row for each direction of the field.", "The listed frequencies are harmonic, at Γ and transverse, with each degenerate set given once. Stability away from Γ wasn't calculated.", "The values leave out spin–orbit coupling.", "The remaining notes are on the crystal's structure and ground state.", "The gap in r²SCAN is typically 20 to 30% too narrow, by our tests."], "caution": "Some of these results are doubtful; see the notes after them.", "structure": {"origin_choice": 2, "cell": {"a": 6.758, "b": 10.691, "c": 13.222}, "sites": [["La", "16f", 0.125, 0.4369, 0.125], ["W", "8a", 0.125, 0.125, 0.125], ["N", "32h", 0.0324, 0.2631, 0.4477]], "relaxed_in": "r²SCAN", "starting_structure": "a guess, made by putting other elements into another crystal's structure, and relaxing or resizing it with learned potentials"}, "values": {"static_permittivity": 20.9, "electronic_permittivity": 6.48, "ionic_permittivity": 14.4, "refractive_index": 2.54, "principal_refractive_indices": [2.516, 2.525, 2.592], "birefringence": 0.077, "reflectance_below_the_gap": 0.19, "electronic_polarisability_Å3_per_formula_unit": 18.4, "static_permittivity_tensor": [[24.8, 0, 0], [0, 17.9, 0], [0, 0, 20.0]], "electronic_permittivity_tensor": [[6.38, 0, 0], [0, 6.72, 0], [0, 0, 6.33]], "born_charges_e": [{"site": "La", "mean": 4.35, "tensor": [[4.19, 0, -0.35], [0, 4.02, 0], [-0.35, 0, 4.85]]}, {"site": "W", "mean": 3.5, "tensor": [[3.08, 0, 0], [0, 4.85, 0], [0, 0, 2.57]]}, {"site": "N", "mean": -3.05, "tensor": [[-2.87, 0.99, -0.93], [1.13, -3.22, 0.3], [-0.96, 0.24, -3.07]]}], "infrared_active_frequencies_cm-1": [80, 128, 131, 173, 177, 266, 267, 288, 316, 365, 412, 693, 702, 718], "permittivity_that_each_adds": [1.6, 1.84, 3.39, 1.14, 2.11, 0.04, 0.02, 0.08, 0.45, 1.08, 1.01, 0.67, 0.54, 0.49], "other_optical_frequencies_cm-1": [62, 64, 97, 111, 125, 140, 148, 154, 167, 190, 199, 246, 291, 356, 391, 394, 397, 432, 479, 539, 695, 735, 752, 906, 913], "highest_polar_longitudinal_frequency_cm-1": 813}, "ground_state": {"method": "r²SCAN", "program": "dft", "energy_above_hull_meV_per_atom": 0, "magnetic_order": "none"}, "notes_on_the_results": {"notes": ["The k-mesh may be coarse for the vibrations. It wasn't refined further, since a small error in their forces would change the static permittivity by under 4%.", "Of the 14.4 that the ions add to the mean permittivity, 3.39 comes from the vibration at 131 cm⁻¹ (kinetic energy 56% La, 30% W and 15% N), 2.11 from that at 177 cm⁻¹ (46% La, 40% W and 14% N) and 1.84 from that at 128 cm⁻¹ (71% La and 26% W). The lowest vibration that adds 0.1 or more is at 80 cm⁻¹ (84% La and 13% W), and adds 1.60. The polar vibrations' mean frequency, weighted by what each adds and taken over inverse squares, is 145 cm⁻¹.", "The lowest optical vibration's kinetic energy is 76% La and 15% W, and the highest one's 100% N.", "The structure's symmetry forbids piezoelectricity."], "on_the_method": {"known_error": "In our tests against measurements, in r²SCAN, electronic permittivities over 5, in transition metals' compounds, were typically 16% too high (12 crystals), and static ones from 20 to 40 were 16% off (20, mostly measured at room temperature)."}}, "run_times": {"this_property": ["r²SCAN DFPT Γ-point phonons, permittivity and Born charges with their ground state (14 atoms, 75 k-points, further k-points of its own for the field's response): 42 s on 16 vCPUs (AMD EPYC)."]}}